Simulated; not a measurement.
{"formula": "C2H2O4Pb", "space_group": "P2_12_12_1", "property": "Raman spectrum", "method": {"name": "harmonic modes at Γ, from force constants by displacements in r²SCAN+rVV10, and Born charges and Raman tensors by perturbation theory in r²SCAN, with Placzek's formula for a powder's areas at 532 nm and 300 K, off resonance", "program": "The DFT code, with our own scripts for the modes, their symmetries and their areas", "known_error": "In our tests on 40 insulators, half of 110 measured Raman lines were met within 1.4%, and nine in ten within 7%; the line of largest area was the one that is measured strongest in 8 of 10 crystals (whose spectra we took from memory), and no efficiency was set against a measured one."}, "notes": ["Strongest means of largest area. Widths aren't calculated, and a narrow line may stand taller.", "Only a few kinds of bond are examined in naming a mode's motion, so it may also stretch others.", "Polar modes are given at their transverse frequencies, with only the Raman area that is scattered within about 15 cm⁻¹ of those. Their longitudinal and oblique waves scatter at other frequencies, and are left out of the lines, the total and the shares.", "The vibrations are calculated without spin–orbit coupling, which can shift them with such heavy atoms.", "Stability away from Γ wasn't calculated.", "The remaining notes are on the crystal's structure and ground state.", "The gap in r²SCAN+rVV10 is typically 20 to 30% too narrow, by our tests.", "With spin–orbit coupling a gap in r²SCAN+rVV10 is usually too narrow, so it needn't be nearer the real one than the gap without."], "caution": "Some of these results are doubtful; see the notes after them.", "structure": {"cell": {"a": 6.413, "b": 7.418, "c": 8.629}, "sites": [["Pb", "4a", 0.07, 0.2355, 0.3336], ["H", "4a", -0.0238, 0.0161, 0.7852], ["H", "4a", 0.2479, 0.8092, 0.4866], ["C", "4a", 0.0687, 0.1009, 0.7065], ["C", "4a", 0.2528, 0.6603, 0.4879], ["O", "4a", 0.019, 0.7325, 0.8578], ["O", "4a", 0.1494, 0.579, 0.3864], ["O", "4a", 0.1397, 0.4137, 0.0924], ["O", "4a", 0.243, 0.944, 0.1859]], "relaxed_in": "r²SCAN+rVV10", "starting_structure": "a measured one from the Crystallography Open Database"}, "values": {"lines_allowed_by_symmetry": 105, "strongest_line_cm-1": 2958, "strongest_line_percent_of_area": 8, "strongest_line_efficiency_1e-9_per_cm_per_sr": 65, "total_efficiency_1e-9_per_cm_per_sr": 800, "lines": [{"frequency_cm-1": 36, "symmetry": "A", "area_percent_of_strongest": null, "kinetic_energy_and_motion": "Pb 91%"}, {"frequency_cm-1": 49, "symmetry": "B1", "area_percent_of_strongest": null, "kinetic_energy_and_motion": "Pb 77%, O 17%"}, {"frequency_cm-1": 49, "symmetry": "A", "area_percent_of_strongest": null, "kinetic_energy_and_motion": "Pb 93%"}, {"frequency_cm-1": 56, "symmetry": "B2", "area_percent_of_strongest": 14, "kinetic_energy_and_motion": "Pb 92%"}, {"frequency_cm-1": 63, "symmetry": "B2", "area_percent_of_strongest": 4, "kinetic_energy_and_motion": "Pb 96%"}, {"frequency_cm-1": 70, "symmetry": "B3", "area_percent_of_strongest": 3, "kinetic_energy_and_motion": "Pb 68%, O 31%"}, {"frequency_cm-1": 73, "symmetry": "A", "area_percent_of_strongest": 48, "kinetic_energy_and_motion": "Pb 71%, O 20%"}, {"frequency_cm-1": 81, "symmetry": "B3", "area_percent_of_strongest": 5, "kinetic_energy_and_motion": "Pb 97%"}, {"frequency_cm-1": 82, "symmetry": "A", "area_percent_of_strongest": 26, "kinetic_energy_and_motion": "O 55%, Pb 27%, C 17%; shifts HCO₂ groups"}, {"frequency_cm-1": 92, "symmetry": "B1", "area_percent_of_strongest": 15, "kinetic_energy_and_motion": "Pb 88%"}, {"frequency_cm-1": 95, "symmetry": "B2", "area_percent_of_strongest": 1, "kinetic_energy_and_motion": "O 48%, C 24%, Pb 24%; shifts HCO₂ groups"}, {"frequency_cm-1": 96, "symmetry": "B1", "area_percent_of_strongest": 1, "kinetic_energy_and_motion": "O 72%, Pb 19%; shifts HCO₂ groups"}, {"frequency_cm-1": 104, "symmetry": "B2", "area_percent_of_strongest": 7, "kinetic_energy_and_motion": "O 79%, C 16%; shifts HCO₂ groups"}, {"frequency_cm-1": 105, "symmetry": "B3", "area_percent_of_strongest": 4, "kinetic_energy_and_motion": "O 50%, Pb 37%"}, {"frequency_cm-1": 107, "symmetry": "A", "area_percent_of_strongest": 85, "kinetic_energy_and_motion": "O 63%, C 24%; shifts HCO₂ groups"}, {"frequency_cm-1": 113, "symmetry": "B2", "area_percent_of_strongest": 8, "kinetic_energy_and_motion": "O 83%"}, {"frequency_cm-1": 120, "symmetry": "B3", "area_percent_of_strongest": 6, "kinetic_energy_and_motion": "O 72%; shifts HCO₂ groups"}, {"frequency_cm-1": 123, "symmetry": "A", "area_percent_of_strongest": 1, "kinetic_energy_and_motion": "O 81%, C 15%; shifts HCO₂ groups"}, {"frequency_cm-1": 126, "symmetry": "B1", "area_percent_of_strongest": 16, "kinetic_energy_and_motion": "O 56%, C 25%; shifts HCO₂ groups"}, {"frequency_cm-1": 131, "symmetry": "B3", "area_percent_of_strongest": 4, "kinetic_energy_and_motion": "O 81%, C 15%; turns HCO₂ groups"}, {"frequency_cm-1": 131, "symmetry": "B2", "area_percent_of_strongest": 6, "kinetic_energy_and_motion": "O 83%; shifts HCO₂ groups"}, {"frequency_cm-1": 137, "symmetry": "A", "area_percent_of_strongest": 35, "kinetic_energy_and_motion": "O 75%, C 20%; shifts HCO₂ groups"}, {"frequency_cm-1": 138, "symmetry": "B1", "area_percent_of_strongest": 3, "kinetic_energy_and_motion": "O 74%"}, {"frequency_cm-1": 141, "symmetry": "B1", "area_percent_of_strongest": 10, "kinetic_energy_and_motion": "O 74%, C 16%; shifts HCO₂ groups"}, {"frequency_cm-1": 149, "symmetry": "B2", "area_percent_of_strongest": 12, "kinetic_energy_and_motion": "O 72%, C 25%; shifts HCO₂ groups"}, {"frequency_cm-1": 153, "symmetry": "B1", "area_percent_of_strongest": 22, "kinetic_energy_and_motion": "O 58%, C 26%; turns HCO₂ groups"}, {"frequency_cm-1": 153, "symmetry": "A", "area_percent_of_strongest": 21, "kinetic_energy_and_motion": "O 72%, C 24%; shifts HCO₂ groups"}, {"frequency_cm-1": 160, "symmetry": "A", "area_percent_of_strongest": 8, "kinetic_energy_and_motion": "O 73%, C 19%; turns HCO₂ groups"}, {"frequency_cm-1": 161, "symmetry": "B3", "area_percent_of_strongest": 34, "kinetic_energy_and_motion": "O 66%, C 21%; turns HCO₂ groups"}, {"frequency_cm-1": 165, "symmetry": "B3", "area_percent_of_strongest": 14, "kinetic_energy_and_motion": "O 78%, C 17%; shifts HCO₂ groups"}, {"frequency_cm-1": 166, "symmetry": "B1", "area_percent_of_strongest": 12, "kinetic_energy_and_motion": "O 74%, C 19%; shifts HCO₂ groups"}, {"frequency_cm-1": 171, "symmetry": "B2", "area_percent_of_strongest": 4, "kinetic_energy_and_motion": "O 74%, C 15%"}, {"frequency_cm-1": 184, "symmetry": "B1", "area_percent_of_strongest": 17, "kinetic_energy_and_motion": "O 78%"}, {"frequency_cm-1": 184, "symmetry": "B3", "area_percent_of_strongest": 21, "kinetic_energy_and_motion": "O 70%, C 19%; shifts HCO₂ groups"}, {"frequency_cm-1": 186, "symmetry": "A", "area_percent_of_strongest": 15, "kinetic_energy_and_motion": "O 67%, C 23%; shifts HCO₂ groups"}, {"frequency_cm-1": 189, "symmetry": "A", "area_percent_of_strongest": 54, "kinetic_energy_and_motion": "O 68%, C 21%; turns HCO₂ groups"}, {"frequency_cm-1": 191, "symmetry": "B2", "area_percent_of_strongest": 4, "kinetic_energy_and_motion": "O 61%, C 31%; shifts HCO₂ groups"}, {"frequency_cm-1": 197, "symmetry": "B3", "area_percent_of_strongest": 13, "kinetic_energy_and_motion": "O 60%, C 27%; shifts HCO₂ groups"}, {"frequency_cm-1": 201, "symmetry": "B1", "area_percent_of_strongest": 21, "kinetic_energy_and_motion": "O 62%, C 24%; turns HCO₂ groups"}, {"frequency_cm-1": 207, "symmetry": "B2", "area_percent_of_strongest": 12, "kinetic_energy_and_motion": "O 54%, C 23%, H 23%; turns HCO₂ groups"}, {"frequency_cm-1": 209, "symmetry": "B3", "area_percent_of_strongest": 13, "kinetic_energy_and_motion": "O 55%, C 32%"}, {"frequency_cm-1": 209, "symmetry": "A", "area_percent_of_strongest": 54, "kinetic_energy_and_motion": "O 80%; turns HCO₂ groups"}, {"frequency_cm-1": 211, "symmetry": "B1", "area_percent_of_strongest": "<1", "kinetic_energy_and_motion": "O 78%, C 16%; shifts HCO₂ groups"}, {"frequency_cm-1": 217, "symmetry": "B2", "area_percent_of_strongest": 12, "kinetic_energy_and_motion": "O 85%; turns HCO₂ groups"}, {"frequency_cm-1": 217, "symmetry": "A", "area_percent_of_strongest": 23, "kinetic_energy_and_motion": "O 81%; turns HCO₂ groups"}, {"frequency_cm-1": 218, "symmetry": "B3", "area_percent_of_strongest": 7, "kinetic_energy_and_motion": "O 75%, C 17%; shifts HCO₂ groups"}, {"frequency_cm-1": 227, "symmetry": "B3", "area_percent_of_strongest": 7, "kinetic_energy_and_motion": "O 56%, C 28%; turns HCO₂ groups"}, {"frequency_cm-1": 227, "symmetry": "B2", "area_percent_of_strongest": 4, "kinetic_energy_and_motion": "O 58%, C 22%, H 19%; turns HCO₂ groups"}, {"frequency_cm-1": 231, "symmetry": "A", "area_percent_of_strongest": 2, "kinetic_energy_and_motion": "O 60%, H 20%, C 18%; turns HCO₂ groups"}, {"frequency_cm-1": 241, "symmetry": "A", "area_percent_of_strongest": 56, "kinetic_energy_and_motion": "O 48%, H 28%, C 24%; turns HCO₂ groups"}, {"frequency_cm-1": 244, "symmetry": "B1", "area_percent_of_strongest": 26, "kinetic_energy_and_motion": "O 43%, C 34%, H 21%; turns HCO₂ groups"}, {"frequency_cm-1": 248, "symmetry": "B2", "area_percent_of_strongest": 3, "kinetic_energy_and_motion": "O 70%, C 19%; turns HCO₂ groups"}, {"frequency_cm-1": 252, "symmetry": "B1", "area_percent_of_strongest": 4, "kinetic_energy_and_motion": "O 72%, C 17%; turns HCO₂ groups"}, {"frequency_cm-1": 261, "symmetry": "B3", "area_percent_of_strongest": 7, "kinetic_energy_and_motion": "O 75%; turns HCO₂ groups"}, {"frequency_cm-1": 276, "symmetry": "B3", "area_percent_of_strongest": 2, "kinetic_energy_and_motion": "O 65%, C 19%, H 16%; turns HCO₂ groups"}, {"frequency_cm-1": 277, "symmetry": "B2", "area_percent_of_strongest": 3, "kinetic_energy_and_motion": "O 58%, H 24%, C 18%; turns HCO₂ groups"}, {"frequency_cm-1": 317, "symmetry": "B1", "area_percent_of_strongest": 3, "kinetic_energy_and_motion": "O 70%, H 16%; turns HCO₂ groups"}, {"frequency_cm-1": 757, "symmetry": "B2", "area_percent_of_strongest": "<1", "kinetic_energy_and_motion": "O 74%, C 24%; bends HCO₂ groups"}, {"frequency_cm-1": 758, "symmetry": "A", "area_percent_of_strongest": "<1", "kinetic_energy_and_motion": "O 74%, C 24%; bends HCO₂ groups"}, {"frequency_cm-1": 761, "symmetry": "B3", "area_percent_of_strongest": 1, "kinetic_energy_and_motion": "O 74%, C 24%; bends HCO₂ groups"}, {"frequency_cm-1": 763, "symmetry": "B1", "area_percent_of_strongest": 2, "kinetic_energy_and_motion": "O 74%, C 24%; bends HCO₂ groups"}, {"frequency_cm-1": 767, "symmetry": "A", "area_percent_of_strongest": 6, "kinetic_energy_and_motion": "O 74%, C 24%; bends HCO₂ groups"}, {"frequency_cm-1": 769, "symmetry": "B3", "area_percent_of_strongest": "<1", "kinetic_energy_and_motion": "O 75%, C 23%; bends HCO₂ groups"}, {"frequency_cm-1": 770, "symmetry": "B2", "area_percent_of_strongest": "<1", "kinetic_energy_and_motion": "O 75%, C 23%; bends HCO₂ groups"}, {"frequency_cm-1": 772, "symmetry": "B1", "area_percent_of_strongest": "<1", "kinetic_energy_and_motion": "O 75%, C 23%; bends HCO₂ groups"}, {"frequency_cm-1": 1068, "symmetry": "B1", "area_percent_of_strongest": 1, "kinetic_energy_and_motion": "H 57%, C 37%; bends HCO₂ groups"}, {"frequency_cm-1": 1070, "symmetry": "B2", "area_percent_of_strongest": "<1", "kinetic_energy_and_motion": "H 57%, C 37%; bends HCO₂ groups"}, {"frequency_cm-1": 1073, "symmetry": "B3", "area_percent_of_strongest": 2, "kinetic_energy_and_motion": "H 57%, C 37%; bends HCO₂ groups"}, {"frequency_cm-1": 1073, "symmetry": "A", "area_percent_of_strongest": "<1", "kinetic_energy_and_motion": "H 57%, C 37%; bends HCO₂ groups"}, {"frequency_cm-1": 1086, "symmetry": "A", "area_percent_of_strongest": 3, "kinetic_energy_and_motion": "H 58%, C 37%; bends HCO₂ groups"}, {"frequency_cm-1": 1086, "symmetry": "B1", "area_percent_of_strongest": 2, "kinetic_energy_and_motion": "H 58%, C 36%; bends HCO₂ groups"}, {"frequency_cm-1": 1086, "symmetry": "B2", "area_percent_of_strongest": 2, "kinetic_energy_and_motion": "H 58%, C 37%; bends HCO₂ groups"}, {"frequency_cm-1": 1087, "symmetry": "B3", "area_percent_of_strongest": 2, "kinetic_energy_and_motion": "H 58%, C 36%; bends HCO₂ groups"}, {"frequency_cm-1": 1360, "symmetry": "B3", "area_percent_of_strongest": 3, "kinetic_energy_and_motion": "O 54%, C 41%; stretches C–O symmetrically"}, {"frequency_cm-1": 1362, "symmetry": "B1", "area_percent_of_strongest": 11, "kinetic_energy_and_motion": "O 54%, C 42%; stretches C–O symmetrically"}, {"frequency_cm-1": 1363, "symmetry": "B2", "area_percent_of_strongest": 4, "kinetic_energy_and_motion": "O 56%, C 41%; stretches C–O symmetrically"}, {"frequency_cm-1": 1364, "symmetry": "A", "area_percent_of_strongest": 49, "kinetic_energy_and_motion": "O 55%, C 41%; stretches C–O symmetrically"}, {"frequency_cm-1": 1370, "symmetry": "B3", "area_percent_of_strongest": "<1", "kinetic_energy_and_motion": "O 54%, C 39%; stretches C–O symmetrically"}, {"frequency_cm-1": 1371, "symmetry": "A", "area_percent_of_strongest": 55, "kinetic_energy_and_motion": "O 54%, C 38%; stretches C–O symmetrically"}, {"frequency_cm-1": 1375, "symmetry": "B1", "area_percent_of_strongest": 1, "kinetic_energy_and_motion": "O 56%, C 41%; stretches C–O symmetrically"}, {"frequency_cm-1": 1376, "symmetry": "B2", "area_percent_of_strongest": 12, "kinetic_energy_and_motion": "O 56%, C 41%; stretches C–O symmetrically"}, {"frequency_cm-1": 1396, "symmetry": "A", "area_percent_of_strongest": 3, "kinetic_energy_and_motion": "H 79%, O 17%; bends HCO₂ groups"}, {"frequency_cm-1": 1397, "symmetry": "B3", "area_percent_of_strongest": 6, "kinetic_energy_and_motion": "H 77%, O 18%; bends HCO₂ groups"}, {"frequency_cm-1": 1397, "symmetry": "B2", "area_percent_of_strongest": 2, "kinetic_energy_and_motion": "H 79%, O 16%; bends HCO₂ groups"}, {"frequency_cm-1": 1401, "symmetry": "A", "area_percent_of_strongest": 11, "kinetic_energy_and_motion": "H 77%, O 17%; bends HCO₂ groups"}, {"frequency_cm-1": 1404, "symmetry": "B1", "area_percent_of_strongest": 1, "kinetic_energy_and_motion": "H 87%; bends HCO₂ groups"}, {"frequency_cm-1": 1409, "symmetry": "B2", "area_percent_of_strongest": "<1", "kinetic_energy_and_motion": "H 89%; bends HCO₂ groups"}, {"frequency_cm-1": 1410, "symmetry": "B1", "area_percent_of_strongest": "<1", "kinetic_energy_and_motion": "H 88%; bends HCO₂ groups"}, {"frequency_cm-1": 1411, "symmetry": "B3", "area_percent_of_strongest": 1, "kinetic_energy_and_motion": "H 89%; bends HCO₂ groups"}, {"frequency_cm-1": 1547, "symmetry": "B1", "area_percent_of_strongest": 8, "kinetic_energy_and_motion": "C 70%, O 24%; stretches C–O antisymmetrically"}, {"frequency_cm-1": 1548, "symmetry": "B3", "area_percent_of_strongest": 4, "kinetic_energy_and_motion": "C 71%, O 25%; stretches C–O antisymmetrically"}, {"frequency_cm-1": 1556, "symmetry": "A", "area_percent_of_strongest": 25, "kinetic_energy_and_motion": "C 66%, O 19%; stretches C–O antisymmetrically"}, {"frequency_cm-1": 1560, "symmetry": "B2", "area_percent_of_strongest": 5, "kinetic_energy_and_motion": "C 66%, O 20%; stretches C–O antisymmetrically"}, {"frequency_cm-1": 1567, "symmetry": "A", "area_percent_of_strongest": 2, "kinetic_energy_and_motion": "C 68%, O 21%; stretches C–O antisymmetrically"}, {"frequency_cm-1": 1569, "symmetry": "B1", "area_percent_of_strongest": 3, "kinetic_energy_and_motion": "C 71%, O 23%; stretches C–O antisymmetrically"}, {"frequency_cm-1": 1579, "symmetry": "B3", "area_percent_of_strongest": 3, "kinetic_energy_and_motion": "C 67%, O 21%; stretches C–O antisymmetrically"}, {"frequency_cm-1": 1647, "symmetry": "B2", "area_percent_of_strongest": "<1", "kinetic_energy_and_motion": "C 69%, O 27%; stretches C–O antisymmetrically"}, {"frequency_cm-1": 2956, "symmetry": "B2", "area_percent_of_strongest": 1, "kinetic_energy_and_motion": "H 92%; stretches C–H"}, {"frequency_cm-1": 2956, "symmetry": "B1", "area_percent_of_strongest": "<1", "kinetic_energy_and_motion": "H 92%; stretches C–H"}, {"frequency_cm-1": 2957, "symmetry": "B3", "area_percent_of_strongest": "<1", "kinetic_energy_and_motion": "H 92%; stretches C–H"}, {"frequency_cm-1": 2958, "symmetry": "A", "area_percent_of_strongest": 100, "kinetic_energy_and_motion": "H 92%; stretches C–H"}, {"frequency_cm-1": 3030, "symmetry": "B1", "area_percent_of_strongest": 17, "kinetic_energy_and_motion": "H 92%; stretches C–H"}, {"frequency_cm-1": 3030, "symmetry": "B3", "area_percent_of_strongest": 10, "kinetic_energy_and_motion": "H 92%; stretches C–H"}, {"frequency_cm-1": 3033, "symmetry": "B2", "area_percent_of_strongest": 13, "kinetic_energy_and_motion": "H 92%; stretches C–H"}, {"frequency_cm-1": 3033, "symmetry": "A", "area_percent_of_strongest": 52, "kinetic_energy_and_motion": "H 92%; stretches C–H"}], "optical_modes_by_where_symmetry_allows_them": {"Raman": "27A", "Raman and infrared": "26B1 + 26B2 + 26B3"}, "mean_electronic_permittivity": 3.37}, "ground_state": {"method": "r²SCAN+rVV10", "program": "dft", "energy_above_hull_meV_per_atom": 133, "magnetic_order": "none"}, "notes_on_the_results": {"notes": ["Its lines under 50 cm⁻¹ aren't counted among the strongest, in the shares or in the efficiencies. They lie close to the laser's own line, and their areas go nearly as the inverse square of an unsure frequency. As calculated, and in percent of the strongest line above 50 cm⁻¹, those areas are 6 at 36, under 1 at 49 and 11 at 49 cm⁻¹.", "The line at 107 cm⁻¹ is 85% as strong as the strongest, so a small error could make them change places.", "In the vibration at 2958 cm⁻¹, with the largest move of an atom taken as 0.1 Å, the first-order changes of length include −0.01 to +0.11 Å for C–H (1.10 to 1.11 Å long).", "For the three strongest lines above 50 cm⁻¹, the sites with at least 15% of the kinetic energy are: H2 (92%) in the A line at 2958 cm⁻¹; O2 (26%), O4 (16%) and O1 (16%) in the A line at 107 cm⁻¹; H1 (28%), C1 (22%), O1 (21%) and O4 (21%) in the A line at 241 cm⁻¹. An element's sites are numbered in the structure's order."]}, "run_times": {"this_property": ["r²SCAN+rVV10 finite-difference Γ-point phonons with their ground state (36 atoms, 24 k-points): 6.4 min on 16 vCPUs (Intel Xeon).", "r²SCAN DFPT permittivity and Born charges with their ground state (36 atoms, 24 k-points, further k-points of its own for the field's response): 20 s on 16 vCPUs (Intel Xeon).", "r²SCAN DFPT Raman tensors and χ⁽²⁾ with their ground state (36 atoms, 18 k-points, 36-point k-mesh for the density and further k-points of its own for the field's response): 6 s on one H100 GPU.", "Together these used 1.8 vCPU-hours and 6 s of an H100."]}}